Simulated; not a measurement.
{"formula": "Nb4Pt5Ge5", "space_group": "I-4", "property": "orbital make-up of the electronic states", "method": {"name": "r²SCAN, with Löwdin's projections of the states", "program": "our DFT code", "known_error": "In our tests on 61 crystals, our DFT code and VASP agreed within 0.05 eV on a centre and 1 point on a share nine times in ten, but another choice of orbitals often changes a share by 10 to 60% of itself, and typically moves a centre by 0.1 eV, or by 0.3 for an early metal's d and 0.7 for a metal's p."}, "notes": ["Our DFT code projects the states on free atoms' orbitals, made orthogonal by Löwdin's method, and our own script averages over energy, so counts and shares are approximate.", "A shell's centre is the mean energy of the middle 80% of its filled states, over all its element's atoms, and its marks are the means around their 10% and 90% points. Its count includes its share of the bonds, so a formally empty shell has one too.", "Energies are from the valence-band top, and states are counted down to −12 eV, or −17 for Nb 4d, Ge 4s and Ge 4p. A shell may have gaps between its marks, so its centre is a mean and needn't be a level. Weight in a distant band can pull a mark far out, and the centre too.", "The shares of the highest filled and the lowest empty state are means over any states that are degenerate with them. Those within 0.3 eV can differ, since a flatter band nearby can outweigh that state.", "The rest of the states lies in shells that aren't named, such as most elements' outer s, or in no orbital, as between the atoms. Most metals' empty p shells aren't projected on, so their neighbours' counts and shares take in part of that weight.", "These states are calculated without spin–orbit coupling, which would split Pt 5d.", "The remaining notes are on the crystal's structure and ground state.", "In an intermetallic compound, boride, carbide or silicide of a transition metal, the gap in r²SCAN can be too wide as well as too narrow."], "structure": {"cell": {"a": 9.469, "c": 6.031}, "sites": [["Nb", "8g", 0.0994, 0.2004, 0.2502], ["Pt", "2a", 0, 0, 0], ["Pt", "8g", 0.1053, 0.7104, 0.4859], ["Ge", "2c", 0, 0.5, 0.25], ["Ge", "8g", 0.0917, 0.2156, 0.7537]], "relaxed_in": "r²SCAN", "starting_structure": "a calculated one from the Open Quantum Materials Database"}, "values": {"filled_shells": {"Nb 4d": {"electrons_per_atom": 4.1, "centre_eV": -2.54, "lower_mark_eV": -6.0, "upper_mark_eV": -0.3}, "Pt 5d": {"electrons_per_atom": 8.7, "centre_eV": -4.16, "lower_mark_eV": -5.5, "upper_mark_eV": -2.3}, "Ge 4s": {"electrons_per_atom": 1.5, "centre_eV": -8.45, "lower_mark_eV": -9.9, "upper_mark_eV": -2.8}, "Ge 4p": {"electrons_per_atom": 3.0, "centre_eV": -2.79, "lower_mark_eV": -5.6, "upper_mark_eV": -0.3}}, "shares_within_0.3_eV_of_the_valence_band_top_percent": {"Nb 4d": 39, "Ge 4p": 36, "Pt 5d": 18, "Ge 4s": 1, "the rest": 6}, "shares_within_0.3_eV_of_the_conduction_band_bottom_percent": {"Nb 4d": 82, "Ge 4p": 7, "Pt 5d": 6, "Ge 4s": 2, "the rest": 3}, "shares_of_the_highest_filled_state_percent": {"Nb 4d": 44, "Ge 4p": 32, "Pt 5d": 18, "Ge 4s": 1, "the rest": 5}, "shares_of_the_lowest_empty_state_percent": {"Nb 4d": 88, "Ge 4s": 4, "Pt 5d": 3, "Ge 4p": 3, "the rest": 2}}, "ground_state": {"method": "r²SCAN", "program": "our DFT code", "energy_above_hull_meV_per_atom": 2, "magnetic_order": "none"}, "run_times": {"this_property": ["Our DFT code, r²SCAN single point with density of states (14 atoms, 5×5×5 k-mesh, 11×11×11 k-mesh for the density of states): 1.7 min on 16 vCPUs (Intel Xeon)."]}}